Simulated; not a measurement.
{"formula": "ZnCo2O4", "space_group": "Fd-3m", "property": "the optical frequencies, with the atoms that move in each", "method": {"name": "lattice dynamics at Γ, starting from the crystal as relaxed in optB88-vdW", "program": "VASP 6.6.1", "run_in": "optB88-vdW", "as_run": ["VASP calculated the vibrations at Γ from displacements in optB88-vdW, for the relaxed crystal."], "in_general": "The harmonic frequencies at the zone centre of the primitive cell are calculated in the ground state's own method and magnetic order, for a metal or an insulator. They leave out the longitudinal shift, anharmonicity and the rest of the zone, so they can't show that a crystal is stable. Against 15 or more crystals' measurements, r²SCAN's and HSE06's highest frequency was typically 2 or 3% off, more if soft. Our DFT code gives the force constants, or VASP the forces on displaced atoms, from which our own scripts take them. The scripts impose the crystal's symmetry and the acoustic sum rule, and find the modes."}, "notes": ["VASP calculated the vibrations at Γ from displacements in optB88-vdW, for the relaxed crystal."], "structure": {"origin_choice": 2, "cell": {"a": 8.13}, "sites": [["Zn", "8a", 0.125, 0.125, 0.125], ["Co", "16d", 0.5, 0.5, 0.5], ["O", "32e", 0.2644, 0.2644, 0.2644]], "relaxed_in": "optB88-vdW", "starting_structure": "a calculated one from the Materials Project"}, "values": {"lowest_optical_vibration_at_Γ_in_cm⁻¹": 175, "highest_vibration_at_Γ_without_the_longitudinal_shift_in_cm⁻¹": 692}, "notes_on_the_results": {"notes": ["Optical vibrations at Γ in cm⁻¹, each with the element that has the largest share of its kinetic energy: 175 (×3, 95% Zn), 194 (×3, 65% Zn), 234 (×3, 77% Co), 360 (×2, 97% Co), 378 (×3, 84% Co), 437 (×3, 100% O), 464 (×2, 100% O), 466 (100% Co), 503 (×3, 97% O), 505 (×3, 77% O), 512 (×2, 97% O), 563 (×3, 69% O), 597 (×3, 98% O), 629 (×3, 87% O), 667 (100% O), 692 (100% O). In a polar crystal these are the transverse frequencies.", "Each element's frequency in cm⁻¹, if one of its atoms moved in every primitive cell, all in step, with the other atoms held, as a root mean square over sites and directions: Zn 207, Co 367 and O 524. The root mean square of all the frequencies at Γ, with the three acoustic ones as zero, is 449 cm⁻¹."]}, "run_times": {"this_calculation": ["VASP, optB88-vdW forces in one displaced cell for Γ phonons, 4 runs (14 atoms, 6×6×6 k-mesh): 3.6 to 5.6 min each on 16 vCPUs, summing to 17 min."]}}